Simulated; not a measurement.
{"formula": "Ti2SnC", "space_group": "P6_3/mmc", "property": "relaxed structure and ground state", "method": {"name": "HSEsol", "program": "dft", "in_general": "The crystal is relaxed with density functional theory in a plane-wave PAW code, using HSEsol, a hybrid of PBEsol with a quarter of exact exchange at short range, with spin. DFT starts from a learned potential's guess (PET-MAD or PET-OMat) where that lies near the starting structure, and from the starting structure too where the guess goes far. A few collinear magnetic orders are tried wherever a moment survives, and the relaxation keeps the starting symmetry unless such an order lowers it. All this is at 0 K, for perfectly ordered crystals, without zero-point energy, spin–orbit coupling, a Hubbard U or long-range dispersion forces. Here r²SCAN relaxes each crystal first and searches its magnetic orders. HSEsol then relaxes it again on a coarser k-mesh, and its energy is corrected to the usual mesh by the change that r²SCAN shows between the two. In HSE06, where we tested it, that leaves an error of about 2 meV per atom in an insulator, and up to 20 in a metal. Where both functionals give a crystal no moments and a gap of over 0.15 eV, and r²SCAN shows that the coarser mesh displaces its structure, that is corrected in the same way.", "caveats": ["HSEsol keeps HSE06's screening length, which HSE06's authors chose partly by its agreement with 13 solids' measured band gaps."]}, "notes": ["HSEsol began from r²SCAN's result, and ran on a coarser k-mesh. Its energy is corrected to the usual mesh by the change that r²SCAN shows between the two, which in a metal leaves it uncertain by 5 to 20 meV per atom."], "structure": {"cell": {"a": 3.117, "c": 13.66}, "sites": [["Ti", "4f", "1/3", "2/3", 0.5803], ["Sn", "2c", "1/3", "2/3", 0.25], ["C", "2a", 0, 0, 0]], "relaxed_in": "HSEsol", "starting_structure": "a calculated one from the Materials Project", "before_relaxation": {"space_group": "P6_3/mmc", "cell": {"a": 3.17, "c": 13.695}, "sites": [["Ti", "4f", "1/3", "2/3", 0.5813], ["Sn", "2c", "1/3", "2/3", 0.25], ["C", "2a", 0, 0, 0]]}}, "values": {"volume_Å3_per_atom": 14.37, "density_g_per_cm3": 6.54, "formation_energy_eV_per_atom": -0.868, "band_gap_eV": 0.0, "magnetic_order": "none"}, "notes_on_the_results": {"notes": ["Relaxed Ti₂SnC: space group P6_3/mmc, 8 atoms in the primitive cell, 14.37 Å³ per atom, 6.54 g/cm³", "Neighbours: Ti has 3 C at 2.11 Å, 9 Ti (3 at 2.84 and 6 at 3.12 Å) and 3 Sn at 2.94 Å. Sn has 6 Ti at 2.94 Å and 6 Sn at 3.12 Å [anticuboctahedron]. C has 6 Ti at 2.11 Å [CTi₆ octahedron, angles 85 to 95°].", "Formation energy: −0.868 eV per atom, from ω-Ti (space group P6/mmm, ferrimagnetic in the lowest state that our search found in HSEsol, unlike the real metal; HSEsol puts this form 27 meV per atom lower than hcp Ti), grey Sn (space group Fd-3m) and graphite (space group P6_3/mmc).", "Magnetism: no moments. No lower state with moments came from a search in r²SCAN, or from a start with high spins in HSEsol.", "r²SCAN had relaxed the crystal to 14.88 Å³ per atom.", "Band gap (HSEsol): none, so it is a metal."]}, "run_times": {"this_calculation": ["r²SCAN single point, 7 runs (8 atoms): from 4 s (363 k-points, light settings) to 9 s (1,024 k-points) on 4 vCPUs, summing to 45 s.", "r²SCAN relaxation, 2 runs (8 atoms): 25 s (1,024 k-points, 5 steps) and 38 s (432 k-points, 7 steps) on 4 vCPUs.", "HSEsol single point, 3 runs (8 atoms, 128 k-points): from 26 s to 50 s (spin-polarised) on 16 vCPUs (AMD EPYC), summing to 2.0 min.", "HSEsol relaxation (8 atoms, 128 k-points, 5 steps): 79 s on 16 vCPUs (AMD EPYC).", "Together these used 61 vCPU-minutes."]}}